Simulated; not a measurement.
{"fragment": "CH2CC", "formula": "C3H2", "covered_by": "CN*, 4 in the cell, or 3.9 a nm²", "face": "Ru(0001)", "about": "Part of a network of reactions for the thermal atomic layer deposition of Ru on itself. The slab was cut from the crystal at rev-vdW-DF2's lattice (a = 2.711, c = 4.276 Å), and is 6.4 Å thick, with its lowest 50% of atoms held. In rev-vdW-DF2's tests of this slab with Cl, CO and an adatom, a finer k-mesh than the energies' moved an energy of adsorption by up to 0.01 eV (0.5%), a wider cell (where the site was the same) by 0.01 eV (0.6%), and more held layers by 0.07 eV (3.3%), where the percentages are of those energies' mean size.", "method": "Plane-wave PAW DFT in our DFT code. rev-vdW-DF2 made the structures and vibrations, from starts that learned potentials proposed, and r²SCAN+rVV10, optB88-vdW and RPBE are single points on those structures. optB88-vdW is close kin to rev-vdW-DF2, so their agreement shows little. RPBE has no dispersion, so it binds large fragments too weakly, to the slab and to each other. A star marks what is adsorbed. Energies are electronic, with no zero-point energy unless they say so. PET-MAD ran with D3 dispersion. The slab is Ru64, with its lowest 32 atoms held, in a cell of 1.02 nm² by 22.5 Å, with a dipole correction. Its k-mesh is 2×2 shifted for structures and 3×3 shifted for energies, which are extrapolated from a Gaussian smearing of 0.2 eV. Each energy had a search for lower electronic states. rev-vdW-DF2's also tested for a magnet, and the other methods have spin only where it found one. In a bond or a structure the slab's atoms are marked (s) and the layer's (l), and z is from the slab's highest atom under the layer alone. Atoms count as bonded within 1.22 times the sum of their covalent radii plus 0.1 Å, and hollows of different stacking aren't told apart. Wavenumbers are with the slab held still, so by the reduced mass the stretch of a bond to one of its atoms is too low, by up to about half where that atom is much the lighter. The layer is held still too, so the stretch of a heavy atom's bond to one of its light atoms can be several times too low. The layer's copies are spectators, and whatever the equation names is added to them. Every structure has that same count, which stay whole on the slab but are arranged anew, and its energy is taken against the layer alone, as its own search arranged it, which needn't be the lowest way. What is added can squeeze the spectators into the rest of a small cell, which can cost more than on a wide face at this coverage. Only a metal atom that is added, bare or in a complex, may bond to spectators, and not if one of its ligands is their like. Any other bond to one counts as another species, and so as another step. Whether such a layer would form, or last at a process's temperature, isn't tested here.", "the_layer_alone_in_rev-vdW-DF2": {"copies_by_their_bonds": {"C to 3 Ru; N to 2 Ru": 4}}, "known_errors": ["Against 9 binding energies of H, O and small molecules on Ru, Rh and Ir, derived from measurements, the mean absolute error was 0.33 eV (29% of the mean size) in rev-vdW-DF2, 0.49 (43%) in r²SCAN+rVV10, 0.33 (29%) in optB88-vdW and 0.29 (25%) in RPBE. In rev-vdW-DF2, all of them were too strong. RPBE's error is mostly that of NH₃ and two alkanes, which it binds too weakly or not at all. In rev-vdW-DF2, 7 differences between them of over 0.2 eV (0.61 on average) were 25% off, and 100% had the right sign. So rev-vdW-DF2 missed our pass mark (0.2 eV and 25%, with differences under 50% off and 85% right in sign). Trends between faces are barely tested. No measured case had a halogen, a precursor or a large ligand, or was on Mo or a compound.", "That check is of clean faces. Among spectators only two values were checked, water's binding among O on Ru and CO's barrier to burning among O on Rh (with 0.44 of a layer, against the measured 0.5), and the mean absolute error was 0.18 eV (20% of the mean size) in rev-vdW-DF2, 0.33 (37%) in r²SCAN+rVV10, 0.18 (21%) in optB88-vdW and 0.27 (30%) in RPBE. These are too few for a pass.", "A lower arrangement may exist. A fragment that is no step's reactant has seldom had such a start.", "Of 161 random states and tops on covered faces, a search twice as long from another seed found one lower by over 0.1 eV for 29 (18%), by 1.12 eV at most, and only a higher one for 25. It found one for 1 of the 2 that had none.", "In 14 random cases with no spin in the narrower cells, VASP's r²SCAN+rVV10 gave the saddles' heights over their two ends within 0.008 eV of this program's on average (1.0% of their mean size), and 0.04 eV at worst."], "search": "The learned potential PET-MAD relaxed 56 starts, and then 32 changes to the lowest. Some were set aside, as it bonded to a spectator (1 start). Another learned potential relaxed the lowest again. DFT relaxed 4 of the proposed structures.", "reaction": "3 CH4(g) → CH2CC* + 5 H2(g)", "its_energy_eV": {"covered": {"rev-vdW-DF2": 3.43, "r²SCAN+rVV10": 3.77, "optB88-vdW": 3.46, "RPBE": 4.56, "range": "1.13 eV, 30% of their mean size (0.34 eV without RPBE)", "signs": "agree"}, "clean": {"rev-vdW-DF2": 2.99, "r²SCAN+rVV10": 3.26, "optB88-vdW": 3.1, "RPBE": 4.05}}, "rise_from_the_clean_face_eV": {"rev-vdW-DF2": 0.44, "r²SCAN+rVV10": 0.51, "optB88-vdW": 0.36, "RPBE": 0.51, "range": "0.15 eV, 33% of their mean size (0.15 eV without RPBE)", "signs": "agree"}, "in_rev-vdW-DF2": {"bonded": "C to 3 Ru (×2); C to 1 Ru", "bonded_on_the_clean_face": "C to 3 Ru (×2); C to 1 Ru", "bonds_to_the_slab_Å": {"C1–Ru(s)": [2.0, 2.01, 2.11], "C2–Ru(s)": [2.1, 2.41, 2.46], "C3–Ru(s)": [2.26]}, "own_bonds_Å": {"C1–C2": 1.37, "C2–C3": 1.41, "C3–H4": 1.09, "C3–H5": 1.1}, "bader_charge_e": -0.59, "bader_charges_e": {"C1": -0.41, "C2": -0.29, "C3": -0.07, "H4": 0.09, "H5": 0.1}, "work_function_eV": {"the_layer_alone": 6.03, "with_it": 5.91}, "wavenumbers_cm-1": "158 233 280 342 379 411 560 649 882 963 993 1381 1521 3010 3103", "to_the_nearest_spectators_Å": ["H4–C(l) 2.56", "H5–N(l) 2.60", "C1–C(l) 2.98"], "structure_Å": "C1 0.00 0.00 1.28; C2 -0.34 -1.27 1.66; C3 -0.08 -2.53 2.23; H4 -0.92 -3.10 2.62; H5 0.87 -2.66 2.76; Ru(s) -1.51 -0.73 -0.01; Ru(s) 1.33 -0.70 -0.06; Ru(s) -0.09 1.68 0.20; Ru(s) -0.06 -3.02 0.03; C(l) -2.81 -4.35 1.45; N(l) 3.20 -1.86 1.91; C(l) -0.64 2.88 1.66"}, "run_times": ["a search for a fragment's layers with the learned potential PET-MAD (92 atoms): 2,597 s on 16 vCPUs (AMD EPYC).", "anneals by molecular dynamics, and relaxations with a learned potential, and not DFT (72 atoms): 76 s on one shared H100.", "relaxations with a learned potential, and not DFT, 2 runs (72 to 77 atoms): 1 to 2 s each on one shared H100.", "rev-vdW-DF2 relaxation of a slab in our DFT code, 9 runs (72 to 77 atoms): 41 to 143 s each on 16 vCPUs (AMD EPYC, Intel Xeon).", "rev-vdW-DF2 single point on a slab in our DFT code, with a search for lower electronic states, 3 runs (72 to 77 atoms): 35 to 351 s each on 16 vCPUs (AMD EPYC, Intel Xeon).", "a search for a fragment's poses with the learned potential PET-MAD (69 atoms): 157 s on 16 vCPUs (AMD EPYC).", "a search for a fragment's poses among spectators with the learned potential PET-MAD (77 atoms): 240 s on 16 vCPUs (Intel Xeon).", "r²SCAN+rVV10 single point on a slab in our DFT code, with a search for lower electronic states, 2 runs (72 to 77 atoms): 113 to 462 s each on 16 vCPUs (AMD EPYC, Intel Xeon).", "optB88-vdW single point on a slab in our DFT code, with a search for lower electronic states, 2 runs (72 to 77 atoms): 60 to 61 s each on 16 vCPUs (AMD EPYC).", "RPBE single point on a slab in our DFT code, with a search for lower electronic states, 2 runs (72 to 77 atoms): 32 to 47 s each on 16 vCPUs (AMD EPYC).", "rev-vdW-DF2 force constants of an adsorbate by finite differences in our DFT code (77 atoms): 403 s on 16 vCPUs (AMD EPYC)."]}